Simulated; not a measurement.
{"formula": "BaTi5O11", "space_group": "P2_1/c", "property": "point defect", "of": {"defect": "Cl on O's site", "site": ["O", "4e", 0.2991, 0.5909, 0.2281]}, "method": {"name": "HSE06 supercell at one k-point, with the atoms relaxed from where r²SCAN left them after a search in PBEsol, and corrected for its size, with r²SCAN's changes of energy in a larger supercell of 272 atoms", "program": "VASP 6.6.1, with our DFT code for the band gap and the permittivities, and pydefect 0.10.1 for the correction", "known_error": "Twenty donors' levels were 0.13 eV from measured ones on average, but the eight deeper than 0.1 eV were 0.3 off and the worst 1.2; those tests had no larger supercell and no relaxation in the hybrid."}, "notes": ["Only the nearest neighbours are listed, so longer bonds may be left out. An element's sites are numbered in the order in which the structure lists them.", "In such a compound of Ti, HSE06's gap may be too wide as well as too narrow, and the levels' depths err with it.", "The remaining notes are on the crystal's structure and ground state.", "In a wide-gap oxide of Ti, V, Nb, Ta, Mo or W, the gap in r²SCAN is typically 0 to 15% below the measured edge of absorption, by our tests."], "caution": "Some of these results are doubtful; see the notes after them.", "values": {"host_band_gap_eV": 4.37, "stable_charges": null, "transition_levels": [{"charges": "+1/0", "above_valence_band_eV": null, "below_conduction_band_eV": null}]}, "structure": {"cell": {"a": 7.545, "b": 14.091, "c": 9.939, "beta": 130.28}, "sites": [["Ba", "4e", 0.0344, 0.0823, 0.2346], ["Ti", "4e", 0.0239, 0.661, 0.6559], ["Ti", "4e", 0.2395, 0.1758, 0.6894], ["Ti", "4e", 0.295, 0.6611, 0.0512], ["Ti", "4e", 0.4764, 0.5095, 0.7314], ["Ti", "4e", 0.4906, 0.1743, 0.07], ["O", "4e", 0.0195, 0.6037, 0.84], ["O", "4e", 0.0123, 0.7477, 0.0063], ["O", "4e", 0.2114, 0.5716, 0.6713], ["O", "4e", 0.2346, 0.2394, 0.8709], ["O", "4e", 0.2474, 0.0871, 0.0254], ["O", "4e", 0.2666, 0.7412, 0.8749], ["O", "4e", 0.2809, 0.0833, 0.5835], ["O", "4e", 0.2991, 0.5909, 0.2281], ["O", "4e", 0.4799, 0.2412, 0.2428], ["O", "4e", 0.4988, 0.0979, 0.9119], ["O", "4e", 0.5063, 0.5745, 0.1065]], "relaxed_in": "r²SCAN", "starting_structure": "a measured one from the Crystallography Open Database"}, "ground_state": {"method": "r²SCAN", "program": "our DFT code", "energy_above_hull_meV_per_atom": 1, "magnetic_order": "none"}, "notes_on_the_results": {"notes": ["Charges from +1 to −1 were calculated, in a supercell of 136 atoms whose images lie 9.9 Å apart. There, at one mean-value k-point, away from Γ, VASP relaxed 34 defect structures with PBEsol, and then, with r²SCAN, the best at each charge that the defect held. A relaxation stops, often at its first step in the second functional, once it is predicted to gain under 4 meV more in the first or 8 meV in the second, and that gain is counted. One that runs out of steps may have up to 50 meV left. The size correction (after Kumagai and Oba) uses a static permittivity of 41 to 60 by axis. Each of three sites of O had its own search through the charges. The numbers here are for the site O8, on which the defect costs least in r²SCAN, to within 0.05 eV, at a charge of 0. Of the eleven sites that O has, only three were calculated.", "VASP then relaxed the perfect cell and two of the defect's structures in HSE06, on the same lattice. The perfect cell's atoms moved by up to 0.05 Å, which gained 0.20 eV, and the defect's structures were given the same moves beforehand. The valence-band top is the perfect cell's highest level, moved by r²SCAN's step from its k-point to the true top. The gap of 4.37 eV is HSE06's by our DFT code on r²SCAN's structure, plus the 0.08 eV by which relaxing widened it at the cell's k-point.", "The study in r²SCAN has these doubts. An electron traps itself beside it by 0.46 eV, and in the perfect crystal by 0.36 eV, so the defect hardly binds it, and the energy and levels at a charge of 0 aren't counted. The hybrid started only from its structures, so a level beside a charge of 0 isn't settled here either.", "With r²SCAN, VASP also relaxed the states that are stable or nearly so in a larger supercell, of 272 atoms whose images lie 15.3 Å apart, and corrected them likewise. That changed their energies by −0.05 eV at +1 and −0.05 eV at 0. HSE06 wasn't run in that cell, and its energies at those charges are given the same changes.", "As the Fermi level rises through the gap, the defect's charge seems to go from +1 to 0. (+1/0) isn't settled, and came out 3.82 eV above the valence-band top and 0.55 eV below the conduction-band bottom. No negative state was found to be stable in the gap (but no starting structure put a second electron into the first one's distortion).", "Counting from the valence-band top, the study from r²SCAN's energies, in HSE06's gap of 4.29 eV on r²SCAN's structure, has (+1/0) at 3.83 eV. That study's energy at a charge of 0 isn't plain r²SCAN's, whose self-interaction tends to spread a carrier. The trapped electron's energy is taken from its orbital, as calculated in the same structure without that carrier. Not all of that study's levels are settled.", "At a charge of +1, it has 3 Ti at 2.46 Å, 8 O at 2.78 to 3.00 Å and 1 Ba at 2.83 Å, where O had 3 Ti at 1.94 to 2.04 Å, 6 O at 2.50 to 2.98 Å and 1 Ba at 2.77 Å, and lies 0.5 Å off the site. At a charge of 0, with one unpaired electron and 77% of the atoms' spin on one Ti, it has 3 Ti at 2.48 Å, 9 O at 2.79 to 3.02 Å and 1 Ba at 2.82 Å, where O had 3 Ti at 1.94 to 2.04 Å, 7 O at 2.50 to 2.98 Å and 1 Ba at 2.77 Å, and lies 0.5 Å off the site.", "The defect's own relaxation in HSE06 gained 0.04 eV at +1 and 0.07 eV at 0. With self-interaction taken out, the study in r²SCAN traps an electron 0.46 eV from the conduction-band bottom, at a charge of 0. Methods can differ by half an eV or more on such a carrier, even on one structure.", "The following capture's numbers are only for information, and aren't settled, since its level isn't. At a charge of 0 the defect can capture a hole from the valence-band top, which frees 3.82 eV. The atoms then move, by 1.7 amu^½ Å in mass-weighted distance, and give 1.03 eV to phonons, so the emission peaks at 2.79 eV. Of that relaxation, 0.24 eV is the correction for the cell's size, mostly for the ions' polarisation beyond it. The motion and its forces are only those within the cell. By the forces that set off that motion, the phonons' mean energy is 82 meV, and so the Huang–Rhys factor is 13. That makes the band 0.68 eV wide at half its height in the cold, and 0.71 eV at 300 K. The two states' parabolas cross 1.9 eV up, which is the classical barrier to capture without light. Any error in HSE06's gap passes into these energies.", "At a charge of −1 the extra electrons spread widely from each of the search's usual starting structures that settled in PBEsol, whose conduction band lies too low. So four distorted starting structures were relaxed again at a k-point where that band lies 0.13 eV higher. None gave a settled structure with those electrons localised in the gap. A DX centre isn't ruled out.", "The levels on the other sites are only for information, and are from r²SCAN's energies in the first supercell, counted from HSE06's valence-band top. On O3 it costs 0.06 eV more in mid-gap, and has (+1/0) at 3.69 eV. On O9 it costs 0.38 eV more in mid-gap, and has (+1/0) at 3.79 eV."]}, "run_times": {"this_property": ["Our DFT code, r²SCAN single point (68 atoms, 12 k-points): 27 s on 4 vCPUs (Intel Xeon 6975P-C).", "Our DFT code, HSE06 single point with band energies (68 atoms, 8 k-points, bands at 4 k-points): 9.8 min on 32 vCPUs (Intel Xeon).", "Our DFT code, r²SCAN single point with band energies (68 atoms, 24 k-points, bands at 4 k-points): 56 s on 4 vCPUs (AMD EPYC 9R45).", "Our DFT code, r²SCAN DFPT Γ-point phonons, permittivity and Born charges with their ground state (68 atoms, 12 k-points, further k-points of its own for the field's response): 8.8 min on 16 vCPUs (AMD EPYC).", "pydefect, finite-size charge corrections, 57 runs: 2 to 11 s each on 4 vCPUs, summing to 3.9 min.", "Its runs, timed or not, include those on the perfect crystal, and the semilocal search for the defect's structures."]}}